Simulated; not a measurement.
{"formula": "InSn", "space_group": "P2_1/m", "property": "plasma frequency and Fermi velocity", "method": {"name": "r²SCAN", "program": "The DFT code and BoltzTraP2 26.3.1", "known_error": "In our tests on 28 metals, its plasma frequencies missed the measured ones by 13% in the median and were mostly too high, most of all in the magnets Fe and FeSn, at 1.7 and 2.6 times the measured."}, "notes": ["BoltzTraP2 interpolated the bands from 10332 irreducible k-points. The sums over the Fermi surface are at 300 K, without spin–orbit coupling. The plasma frequency is Drude's, unscreened. All electrons are taken to have one mean free path λ, which isn't calculated. Correlations that make electrons heavier are left out.", "The remaining notes are on the crystal's structure and ground state.", "r²SCAN puts grey tin, the reference for Sn, about 0.1 eV per atom too far below white tin, the metal (against the real difference in Mehl et al., arXiv:2010.07168). So a metal's formation energy can be about 0.1 eV too high for each Sn atom, as our fit to measured intermetallics also finds, with a wide scatter. That changes its energy above the hull only where elemental Sn is a competing phase."], "caution": "The crystal's structure or ground state is in some doubt; see the notes after the results.", "values": {"plasma_frequency_eV": 8.57, "rms_fermi_velocity_1e5_m_per_s": 12.8, "resistivity_times_mean_free_path_1e-16_ohm_m2": 9.08, "lowest_plasma_frequency_eV": 7.94, "highest_plasma_frequency_eV": 8.93, "resistivity_times_mean_free_path_along_best_axis_1e-16_ohm_m2": 8.48, "resistivity_times_mean_free_path_along_worst_axis_1e-16_ohm_m2": 10.3}, "structure": {"cell": {"a": 3.031, "b": 5.525, "c": 6.491, "beta": 90.29}, "sites": [["In", "2e", 0.5013, 0.25, 0.3787], ["Sn", "2e", 0.4991, 0.25, 0.8778]], "relaxed_in": "r²SCAN", "starting_structure": "a calculated one from the Alexandria database"}, "ground_state": {"method": "r²SCAN", "program": "dft", "energy_above_hull_meV_per_atom": 76, "magnetic_order": "none"}, "notes_on_the_results": {"notes": ["The plasma frequency is 8.93 eV along b, 8.81 at 2° from the normal to the bc plane and 7.94 at 2° from c, with a root mean square of 8.57. On their own k-mesh, these sums have 0.47 states per eV and atom at the Fermi level.", "The resistivity times λ is 8.48 × 10⁻¹⁶ Ω m² at 3° from the normal to the bc plane, 8.71 along b and 10.3 at 3° from c, with a harmonic mean of 9.08.", "The remaining notes are on the crystal's structure and ground state.", "The crystal's relaxation moved far from the starting structure.", "The crystal's structure is within 0.1 Å of space group Pmma."]}, "run_times": {"this_property": ["r²SCAN single point with band energies, 5 runs (4 atoms, 396 k-points): from 12 s to 18 s (both of those: bands at 320 k-points) on 4 vCPUs (AMD EPYC), summing to 75 s.", "r²SCAN single point with band energies, 7 runs (4 atoms, 396 k-points): from 7 s (bands at 504 k-points) to 23 s (bands at 3,444 k-points) on 16 vCPUs (AMD EPYC), summing to 1.7 min.", "BoltzTraP2, band interpolation and Boltzmann transport, 3 runs (4 atoms, 6 bands): from 11 s (504 irreducible k-points) to 23 s (1,372 irreducible k-points) on 4 vCPUs (AMD EPYC), summing to 46 s.", "BoltzTraP2, band interpolation and Boltzmann transport, 2 runs (4 atoms, 6 bands): 60 s (3,758 irreducible k-points) and 7.3 min (10,332 irreducible k-points) on 32 vCPUs (AMD EPYC).", "Together these used 5.0 vCPU-hours."]}}